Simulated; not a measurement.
{"formula": "RbF", "space_group": "Fm-3m", "property": "the gap and the moments in a hybrid functional", "method": {"name": "a hybrid functional, starting from the crystal as relaxed in r²SCAN", "program": "dft", "settings": {"hybrid": "PBE0"}, "run_in": "PBE0", "as_run": ["The DFT code calculated the crystal as relaxed in r²SCAN, with no atom moved, in PBE0, which has 25% exact exchange at every range, with the rest of exchange and correlation from PBE."], "in_general": "Bands and any moments are made self-consistent in the hybrid from the ground state's magnetic order, with atoms held and without spin–orbit coupling. The less a crystal screens, the more exact exchange it needs. In our tests against 125 nonmagnetic solids' measured gaps, HSE06 was mostly nearer where PBE0 gave under 5 eV, which averaged 0.5 too wide. PBE0 was nearer above. Beyond 6.5 eV both fell short. The DFT code gives the levels and the moments, and our own scripts find the band edges among them."}, "notes": ["The DFT code calculated the crystal as relaxed in r²SCAN, with no atom moved, in PBE0, which has 25% exact exchange at every range, with the rest of exchange and correlation from PBE."], "structure": {"cell": {"a": 5.636}, "sites": [["Rb", "4a", 0, 0, 0], ["F", "4b", 0.5, 0.5, 0.5]], "relaxed_in": "r²SCAN", "starting_structure": "a measured one from the Crystallography Open Database"}, "values": {"band_gap_by_PBE0_in_eV": 8.41}, "notes_on_the_results": {"notes": ["Band gap (PBE0): 8.41 eV, indirect, from X to Γ. The least direct gap is 8.55 eV, at Γ. r²SCAN's own gap is 6.37 eV, and its least direct gap is 6.47 eV."]}, "run_times": {"this_calculation": ["PBE0 single point with band energies (2 atoms, 5×5×5 k-mesh, bands at 3 k-points): 5 s on 16 vCPUs (AMD EPYC)."]}}